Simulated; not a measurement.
{"step": "Al(EtCp)(CH3)* → Al(CH3)* + (EtCp)*", "abbreviations": {"EtCp": "ethylcyclopentadienyl, C7H9"}, "face": "NiAl(110)", "about": "Part of a network of reactions for the thermal atomic layer deposition of NiAl on itself. The slab was cut from the crystal at rev-vdW-DF2's lattice (a = 2.881 Å), and is 6.2 Å thick, with its lowest 50% of atoms held and Al and Ni outermost. In rev-vdW-DF2 it had the lowest surface energy of 8 endings of 5 low-index faces that aren't polar, each in its smallest cell, at chemical potentials midway between those of the film's equilibria with its two neighbouring solids. In rev-vdW-DF2's tests of this slab with Cl, CO and an adatom, a finer k-mesh than the energies' moved an energy of adsorption by up to 0.02 eV (1.2%), a wider cell (where the site was the same) by 0.01 eV (1.1%), and more held layers by 0.04 eV (2.9%), where the percentages are of those energies' mean size.", "method": "Plane-wave PAW DFT in our DFT code. rev-vdW-DF2 made the structures and vibrations, from starts that learned potentials proposed, and r²SCAN+rVV10, optB88-vdW and RPBE are single points on those structures. optB88-vdW is close kin to rev-vdW-DF2, so their agreement shows little, and RPBE has no dispersion, so it binds large fragments too weakly. A star marks what is adsorbed. Each fragment is alone in its cell on a clean face, where a film that grows is crowded and rough. Energies are electronic, with no zero-point energy unless they say so. The slab is Al32Ni32, with its lowest 32 atoms held, in a cell of 0.94 nm² by 25 Å, with a dipole correction. Its k-mesh is 2×2 shifted for structures and 3×3 for energies, which are extrapolated from a Gaussian smearing of 0.2 eV. Each energy had a search for lower electronic states. rev-vdW-DF2's also tested for a magnet, and the other methods have spin only where it found one. Wavenumbers are with the slab held still, so by the reduced mass the stretch of a bond to one of its atoms is too low, by up to about half where that atom is much the lighter. Reactants and products are each at their lowest found, and apart, from runs that aren't among those timed here. Atoms count as bonded within 1.22 times the sum of their covalent radii plus 0.1 Å, and hollows of different stacking aren't told apart.", "search": "The learned potential PET-MAD began 32 scans, and refined the lowest, which it also tried at 24 other places. Another learned potential climbed from 32 copies of the lowest tops. DFT tried 3 of the lowest paths, and a lower one may exist. Moves between sites and conformers are taken to be faster than the step. One calculator jumped between all these structures, which is the likely cause of any warning on its trajectory's energy.", "known_errors": ["Against 15 barriers of small molecules on Ru, Rh, Ir and NiAl, derived from measurements (three are those of functionals that match molecular beams, one of them RPBE), the mean absolute error was 0.41 eV (46% of the mean size) in rev-vdW-DF2, 0.50 (55%) in r²SCAN+rVV10, 0.35 (39%) in optB88-vdW and 0.16 (18%) in RPBE. On average rev-vdW-DF2 put the 7 from the gas 0.56 eV (77%) too low, the 5 splittings on the surface 0.29 eV (31%) too low and the 3 recombinations 0.28 eV (22%) too high. In rev-vdW-DF2, 29 differences between them of over 0.2 eV (0.87 on average) were 58% off, and 86% had the right sign. So rev-vdW-DF2 missed our pass mark (0.2 eV and 25%, with differences under 50% off and 85% right in sign). RPBE met it. Trends between faces are barely tested. No measured case had a halogen, a precursor or a large ligand, or was on Mo or a silicide.", "In all 26 whole reactions that were checked against tabulated enthalpies (of metal halides, carbonyls and RuO₄), all four methods put the way from the gaseous precursor to the film too far uphill, by a mean 1.6 to 1.9 eV a molecule (47% to 57% of the mean size). Their spread doesn't show this error, and how it's shared among the steps is unknown.", "A random 162 steps were searched again on PET-MAD alone, about three times as hard and from another seed. In rev-vdW-DF2 its top was over 0.1 eV lower (about 14% of a typical barrier) in 24, and that much higher in 11. Only 10 of the lower ones were converged saddles that lead to the products, and those were at most 0.5 eV lower.", "As a test of the program alone, VASP made r²SCAN+rVV10 single points on the same structures for 1099 steps of smaller fragments without spin. Its barriers differed from our DFT code's by a mean 0.004 eV (0.6% of their mean size), and by at most 0.03."], "outcome": "The top is a saddle that was converged on DFT's forces, with a negative curvature along its mode. DFT relaxations from its two sides gave the structures before and after it. Those could stop at 0.05 eV/Å, so either may be a shelf and no true minimum.", "top_above_the_reactants_eV": {"r²SCAN+rVV10": 0.28, "optB88-vdW": 0.44, "RPBE": 0.53}, "reaction_energy_eV": {"rev-vdW-DF2": -0.05, "r²SCAN+rVV10": -0.26, "optB88-vdW": 0.15, "RPBE": 0.13, "range": "0.41 eV, 278% of their mean size (0.41 eV without RPBE)", "signs": "differ"}, "rates": {"about": "By transition-state theory, at kT/h over the highest in free energy of the top and the two sides, with no tunnelling, diffusion or count of equivalent paths. Where two fragments meet, a constant is per site, and is to be multiplied by both coverages. The adsorbate's atoms vibrate harmonically on a rigid slab, with imaginary modes and those under 50 cm⁻¹ raised to that, which understates the entropy of what is loosely bound.", "°C": [200, 300, 400], "forward": {"rev-vdW-DF2_zero_point_change_to_the_top_eV": -0.02, "rev-vdW-DF2_prefactor_over_the_top_at_300_°C_per_s": "1.5e+12", "log10_rate_constant_per_s": {"rev-vdW-DF2": [8.6, 9.2, 9.7], "r²SCAN+rVV10": [9.4, 9.9, 10.2], "optB88-vdW": [7.7, 8.5, 9.1], "RPBE": [6.8, 7.7, 8.4], "range": [2.6, 2.2, 1.8], "range_without_RPBE": [1.7, 1.4, 1.1]}}, "backward": {"rev-vdW-DF2_zero_point_change_to_the_top_eV": 0.0, "rev-vdW-DF2_prefactor_over_the_top_at_300_°C_per_s": "2.8e+12", "log10_rate_constant_per_s": {"rev-vdW-DF2": [8.2, 8.9, 9.5], "r²SCAN+rVV10": [6.7, 7.7, 8.4], "optB88-vdW": [9.4, 10.0, 10.4], "RPBE": [8.2, 9.0, 9.5], "range": [2.7, 2.3, 2.0], "range_without_RPBE": [2.7, 2.3, 2.0]}}}, "in_rev-vdW-DF2": {"apart": {"Al(EtCp)(CH3)*": "Al to 2 Al and 2 Ni", "Al(CH3)*": "Al to 2 Al and 2 Ni", "(EtCp)*": "C to 1 Al; C to 1 Ni (×2); C to 1 Al and 1 Ni (×2)"}, "along_the_path": {"before": {"eV_against_the_top_on_the_structures_mesh": -0.33, "parting_Al1–C20_Å": 2.26, "bonded": "Al to 2 Al and 2 Ni"}, "top": {"eV_against_the_top_on_the_structures_mesh": 0.0, "parting_Al1–C20_Å": 3.28, "bonded": "Al to 2 Al and 2 Ni; C to 1 Ni"}, "after": {"eV_against_the_top_on_the_structures_mesh": -0.26, "parting_Al1–C20_Å": 3.66, "bonded": "Al to 2 Al and 2 Ni; C to 1 Ni (×2); C to 1 Al and 1 Ni"}}, "at_the_top": {"bonds_to_the_slab_Å": {"Al1–Ni(s)": [2.34, 2.39], "Al1–Al(s)": [2.76, 2.87], "C16–Ni(s)": [2.16]}, "own_bonds_Å": {"Al1–C2": 1.97, "C6–C10": 1.52, "C10–C13": 1.5, "C13–C14": 1.43, "C14–C16": 1.47, "C16–C18": 1.44, "C13–C20": 1.42, "C18–C20": 1.41}, "bader_charge_e": 0.33, "bader_charges_e": {"Al1": 1.53, "C2": -0.73, "C6": 0.03, "C10": 0.05, "C13": -0.1, "C14": -0.23, "C16": -0.17, "C18": -0.08, "C20": -0.09}, "work_function_eV": {"clean": 4.89, "with_it": 4.07}, "d_band_centre_of_the_bonded_atoms_when_clean_eV": -1.53, "largest_move_of_a_slab_atom_Å": 0.16, "wavenumbers_cm-1": "55i 52 65 74 80 106 118 121 131 147 157 176 217 244 245 301 418 562 574 600 617 624 641 697 739 763 764 812 852 895 963 979 1022 1045 1054 1057 1156 1166 1213 1249 1281 1303 1335 1356 1385 1395 1396 1405 1444 1448 1454 2836 2912 2929 2932 2987 2996 2998 2999 3010 3018 3117 3134", "structure_Å": "Al1 0.00 0.00 1.79; C2 0.11 -0.46 3.70; H3 0.83 0.15 4.25; H4 0.43 -1.52 3.78; H5 -0.87 -0.38 4.19; C6 1.92 3.06 3.87; H7 2.94 3.33 4.18; H8 1.37 2.72 4.76; H9 1.99 2.22 3.16; C10 1.24 4.26 3.20; H11 1.87 4.58 2.34; H12 1.24 5.12 3.89; C13 -0.17 4.02 2.74; C14 -1.00 4.98 2.09; H15 -0.79 6.06 2.12; C16 -2.36 4.42 1.99; H17 -3.22 5.06 2.19; C18 -2.29 3.11 2.57; H19 -3.14 2.45 2.72; C20 -0.97 2.88 3.02; H21 -0.64 2.00 3.56; Al(s) 1.72 -1.09 -0.08; Al(s) -1.77 1.34 -0.02; Ni(s) -0.87 -1.01 -0.13; Ni(s) 0.77 1.27 -0.08; Ni(s) -2.55 3.74 -0.04"}}, "run_times": ["a search for a fragment's poses with the learned potential PET-MAD (85 atoms): 1,063 s on 16 vCPUs (AMD EPYC).", "a search for a step's saddles with the learned potential PET-MAD (85 atoms): 1,395 s on 16 vCPUs (AMD EPYC).", "rev-vdW-DF2 search for a saddle and its ends in our DFT code, with the learned potential PET-MAD choosing the steps (85 atoms): 669 s on 16 vCPUs (AMD EPYC).", "rev-vdW-DF2 relaxation of a slab in our DFT code (64 atoms): 23 s on 16 vCPUs (AMD EPYC).", "rev-vdW-DF2 single point on a slab in our DFT code, with a search for lower electronic states, 3 runs (64 to 85 atoms): 12 to 215 s each on 16 vCPUs (AMD EPYC).", "r²SCAN+rVV10 single point on a slab in our DFT code, with a search for lower electronic states, 2 runs (64 to 85 atoms): 68 to 143 s each on 16 vCPUs (AMD EPYC).", "optB88-vdW single point on a slab in our DFT code, with a search for lower electronic states, 2 runs (64 to 85 atoms): 25 to 37 s each on 16 vCPUs (AMD EPYC).", "RPBE single point on a slab in our DFT code, with a search for lower electronic states, 2 runs (64 to 85 atoms): 17 to 28 s each on 16 vCPUs (AMD EPYC).", "searches for saddles and their ends with a learned potential, and not DFT (85 atoms): 25 s on one shared H100.", "rev-vdW-DF2 force constants of an adsorbate by finite differences in our DFT code, 4 runs (85 atoms): 405 to 498 s each on 16 vCPUs (AMD EPYC, Intel Xeon)."]}